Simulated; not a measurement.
{"material": "amorphous SiO₂/largely crystalline HfO₂ with an oxide layer of 75% V and 25% Tc", "family": "dipole layers between amorphous silica and largely crystalline hafnia", "design": {"dopant": "Tc", "codopant": "V", "share": 75}, "added_cations_1e14_per_cm2": {"Tc": 1.81, "V": 5.44}, "method": "Learned potentials made this structure. NEP89 quenched the two films, and PET-MAD relaxed them, and then, with every mass set to 25 u, melted the middle of the stack at 5000 K, held it at 3200 K for 4.5 ps, cooled it to 1400 K in 9 ps and then to 100 K, and relaxed it. r²SCAN at 500 eV (PAW, Γ point, dipole correction) then relaxed it for up to 12 steps, towards 0.12 eV/Å. Atoms tagged 0 stayed where the potentials put them, and those tagged 2 moved as one body. The undoped stacks' and crystalline oxides' values were calculated beforehand in the DFT code, with the same PAW files. A threshold shift is the vacuum step of a blank, which is the same stack with a layer of HfO₂, less this stack's. In trials with Tc alone, no chain of bonds joined the silica to the hafnia in 8 of 11 cells. The shift of such a cell is that of two separate faces with the oxide between them, and not of a bonded gate stack.", "check_against_measurements": "This method missed its check: for six elements, differences between mean shifts were 0.32 V off, where 0.25 was allowed and predicting no change gives 0.44. That supports a large change's direction, and not its size. The other quantities are unchecked. No measured shift was compared for Tc. No measured shift was compared for V.", "limits": "There is no silicon channel, gate metal or fixed charge, and the layer was put at the interface by hand. The potentials have no explicit long-range electrostatics. PET-MAD's energies favour large dipoles more than r²SCAN's do, so it probably exaggerates differences between layers. The slab's free faces can set its gap. The melt's height is fixed by an assumed volume for each oxide, which the added thickness mostly repeats.", "note": "This is one small glass. Its step scatters from glass to glass by 0.6 to 1.2 V, depending on the layer, so only the mean of many is a prediction. A state's shares are as the DFT code divides it among the atoms, and another division would give other shares.", "zero_of_the_shifts": "The blank only adds HfO₂ to HfO₂, which should shift nothing, yet its vacuum step lies 0.26 ± 0.05 V from that of the stack with no layer, for an unknown cause. So the zero of these shifts is unsure by about that much, and those from the blank were mostly more negative than the measured ones. This layer's mean shift is negative from the blank and positive from the stack with no layer, so the calculation doesn't show which way it moves a threshold.", "r2SCAN": {"vacuum_step_hafnia_less_silica_eV": -0.802, "slab_gap_eV": 1.542, "highest_filled_state_shares": {"O": 0.95, "Si": 0.0, "Hf": 0.04, "V": 0.0, "Tc": 0.0}, "lowest_empty_state_shares": {"O": 0.23, "Si": 0.0, "Hf": 0.03, "V": 0.72, "Tc": 0.02}, "threshold_shift_V": -0.174, "largest_force_left_eV_per_angstrom": 0.093, "dopants": {"Tc": {"effective_coordination_number": 3.85, "oxygen_bond_angstrom": 1.715, "share_of_its_oxygens_on_Si": 0.12, "share_of_its_oxygens_on_Hf": 0.25}, "V": {"effective_coordination_number": 3.85, "oxygen_bond_angstrom": 1.715, "share_of_its_oxygens_on_Si": 0.0, "share_of_its_oxygens_on_Hf": 0.78}}, "Si_O_Si_bridges": 46, "oxygens_on_one_Si": 4, "O_O_bonds": 0}, "structure_from_the_learned_potentials": {"cell_angstrom": [10.5, 10.5, 31.0], "elements": "O O O O O O Si O Si Si Si O O O O O Si Si Si O O O O O O Si Si Si O O O Si O O O O Si O O O O Si O O O O Si Si O O Si Si O O Si O O O O O Si Si Si Si O O O Si O O O Si O O Hf O O Hf O Hf O O O Hf O Hf O O O O Hf O Hf Hf Hf Hf O O O O O O Hf O O O Hf O Hf O O O O Hf O O Hf Hf O O O Hf O O Hf O Hf O O O Hf Hf O O O Hf Hf O O O O Hf O O O O O O O O O O O O O O O V Tc O Tc V V O O V O V O O O V O O", "tags": "101110011011010001010010011000100001011110010000100011110011111001010101211122122221221112212111211211222111121122221212211221122111221221112221111111111111111111111111111111", "positions_angstrom": [[7.676, 2.623, 9.916], [5.072, 6.774, 6.624], [5.723, 5.856, 9.999], [8.01, 4.439, 11.821], [1.403, 8.235, 11.973], [7.881, 7.636, 6.286], [1.552, 8.604, 6.629], [5.906, 8.381, 10.901], [4.155, 5.498, 9.938], [4.148, 9.952, 6.461], [8.356, 0.205, 11.805], [3.438, 6.747, 10.714], [2.979, 3.093, 6.531], [3.703, 1.952, 12.51], [3.766, 5.393, 8.353], [9.77, 1.144, 8.718], [4.413, 2.364, 6.762], [5.911, 8.959, 12.421], [8.202, 1.289, 9.122], [3.88, 4.102, 10.741], [1.189, 4.68, 8.112], [5.832, 3.13, 6.454], [1.937, 0.166, 12.282], [2.469, 7.542, 7.493], [9.342, 5.638, 5.565], [1.923, 6.868, 11.301], [3.514, 0.436, 12.005], [9.357, 4.074, 6.012], [6.7, 7.83, 8.478], [0.802, 9.751, 7.492], [1.047, 6.649, 9.979], [0.252, 5.694, 8.973], [4.373, 0.968, 5.914], [9.897, 6.681, 7.973], [2.63, 5.498, 6.03], [8.02, 6.798, 10.418], [3.447, 0.871, 8.915], [8.3, 1.779, 12.244], [0.717, 9.836, 10.041], [5.933, 3.044, 12.001], [9.448, 6.408, 12.398], [7.42, 2.819, 6.734], [1.883, 1.278, 8.732], [3.88, 4.318, 13.377], [0.444, 3.66, 5.924], [4.423, 2.023, 8.35], [1.805, 4.212, 6.656], [0.62, 0.262, 8.732], [7.176, 9.965, 12.586], [3.784, 10.035, 8.054], [9.432, 7.019, 6.433], [6.34, 7.835, 6.9], [4.524, 9.817, 12.646], [9.793, 4.892, 10.009], [6.553, 7.246, 9.96], [1.853, 5.76, 12.48], [8.34, 2.939, 5.326], [7.462, 1.465, 7.667], [3.75, 6.686, 14.227], [3.81, 0.475, 10.421], [4.357, 3.371, 12.136], [8.866, 5.616, 11.117], [2.718, 5.403, 13.796], [3.541, 6.37, 7.078], [8.438, 3.956, 7.41], [7.993, 0.082, 10.196], [2.795, 9.296, 5.756], [7.46, 2.961, 11.492], [5.598, 9.187, 6.336], [9.814, 10.068, 12.169], [0.24, 7.899, 5.889], [0.811, 9.704, 11.639], [7.817, 3.076, 23.656], [1.228, 0.123, 17.949], [2.467, 6.705, 21.573], [9.017, 6.113, 19.768], [7.816, 10.077, 23.657], [3.978, 1.323, 24.153], [0.254, 3.058, 15.858], [1.313, 6.572, 25.248], [7.861, 1.325, 25.613], [10.345, 6.574, 23.854], [10.344, 3.073, 23.856], [5.079, 4.929, 20.096], [2.608, 4.822, 25.624], [1.313, 3.072, 25.249], [8.88, 10.484, 19.812], [8.445, 9.602, 17.044], [6.113, 1.969, 21.149], [7.86, 4.824, 25.611], [6.568, 3.071, 25.243], [3.813, 8.329, 21.965], [9.23, 4.823, 24.141], [0.086, 5.08, 16.205], [8.208, 6.859, 13.837], [10.207, 9.065, 20.74], [0.167, 1.322, 25.669], [3.839, 6.562, 20.082], [8.981, 4.558, 17.461], [5.421, 1.321, 25.674], [6.285, 7.734, 13.421], [6.763, 1.15, 18.346], [1.314, 10.071, 25.249], [0.166, 4.823, 25.67], [2.567, 6.576, 23.667], [3.492, 4.773, 21.979], [7.723, 3.184, 17.944], [8.868, 4.803, 22.074], [5.061, 1.6, 19.592], [10.343, 10.072, 23.858], [9.522, 1.704, 17.949], [3.414, 1.402, 22.006], [5.091, 10.072, 23.861], [6.567, 6.571, 25.242], [2.608, 1.325, 25.625], [5.42, 8.321, 25.674], [5.234, 8.175, 20.313], [9.231, 1.322, 24.141], [0.878, 0.299, 20.785], [2.566, 3.077, 23.666], [7.818, 6.576, 23.656], [7.753, 6.457, 21.423], [1.327, 8.41, 21.734], [2.608, 8.324, 25.623], [3.98, 8.322, 24.151], [9.061, 8.046, 21.925], [10.149, 1.897, 20.159], [5.42, 4.822, 25.674], [7.86, 8.324, 25.611], [2.724, 0.754, 15.245], [2.711, 9.997, 21.385], [7.638, 3.131, 21.662], [0.166, 8.321, 25.671], [5.091, 3.072, 23.861], [4.51, 10.262, 20.265], [6.568, 10.071, 25.243], [9.231, 8.322, 24.141], [0.056, 8.409, 18.935], [1.257, 2.887, 21.331], [6.423, 7.989, 21.737], [5.092, 6.571, 23.86], [3.978, 4.822, 24.153], [2.566, 10.078, 23.667], [1.012, 5.862, 20.601], [9.2, 1.736, 21.905], [6.328, 4.772, 21.597], [3.064, 8.958, 16.869], [1.761, 5.136, 15.028], [0.47, 8.46, 16.353], [5.78, 7.566, 16.145], [6.658, 9.094, 19.003], [2.528, 8.94, 19.484], [8.098, 2.378, 15.969], [5.883, 3.635, 18.709], [4.655, 5.172, 16.291], [8.373, 2.957, 19.801], [0.257, 3.69, 19.326], [10.476, 5.372, 19.3], [5.253, 6.292, 15.202], [6.649, 5.486, 14.508], [3.73, 0.031, 16.374], [9.668, 1.85, 16.24], [7.741, 10.226, 18.535], [10.153, 0.403, 15.321], [0.764, 5.96, 17.86], [9.666, 9.306, 15.803], [4.006, 1.106, 17.733], [1.505, 9.053, 18.116], [3.71, 3.116, 20.091], [9.283, 6.052, 15.196], [6.315, 6.465, 19.697], [2.817, 3.042, 21.688], [8.915, 8.616, 14.467], [5.219, 10.252, 15.651]]}, "structure_after_r2SCAN": {"cell_angstrom": [10.5, 10.5, 31.0], "elements": "O O O O O O Si O Si Si Si O O O O O Si Si Si O O O O O O Si Si Si O O O Si O O O O Si O O O O Si O O O O Si Si O O Si Si O O Si O O O O O Si Si Si Si O O O Si O O O Si O O Hf O O Hf O Hf O O O Hf O Hf O O O O Hf O Hf Hf Hf Hf O O O O O O Hf O O O Hf O Hf O O O O Hf O O Hf Hf O O O Hf O O Hf O Hf O O O Hf Hf O O O Hf Hf O O O O Hf O O O O O O O O O O O O O O O V Tc O Tc V V O O V O V O O O V O O", "tags": "101110011011010001010010011000100001011110010000100011110011111001010101211122122221221112212111211211222111121122221212211221122111221221112221111111111111111111111111111111", "positions_angstrom": [[7.689, 2.624, 9.911], [5.072, 6.774, 6.624], [5.749, 5.843, 9.982], [8.032, 4.428, 11.826], [1.406, 8.216, 11.958], [7.881, 7.636, 6.286], [1.552, 8.604, 6.629], [5.95, 8.342, 10.941], [4.18, 5.486, 9.933], [4.148, 9.952, 6.461], [8.39, 0.2, 11.805], [3.464, 6.738, 10.702], [2.979, 3.093, 6.531], [3.737, 1.934, 12.503], [3.766, 5.393, 8.353], [9.77, 1.144, 8.718], [4.413, 2.364, 6.762], [5.976, 8.929, 12.46], [8.202, 1.289, 9.122], [3.914, 4.084, 10.73], [1.189, 4.68, 8.112], [5.832, 3.13, 6.454], [1.991, 0.128, 12.285], [2.469, 7.542, 7.493], [9.342, 5.638, 5.565], [1.952, 6.853, 11.301], [3.565, 0.411, 12.006], [9.357, 4.074, 6.012], [6.7, 7.83, 8.478], [0.802, 9.751, 7.492], [1.071, 6.624, 9.982], [0.252, 5.694, 8.973], [4.373, 0.968, 5.914], [9.897, 6.681, 7.973], [2.63, 5.498, 6.03], [8.053, 6.792, 10.417], [3.447, 0.871, 8.915], [8.336, 1.775, 12.232], [0.74, 9.839, 10.04], [5.963, 3.016, 11.992], [9.485, 6.386, 12.418], [7.42, 2.819, 6.734], [1.883, 1.278, 8.732], [3.955, 4.314, 13.36], [0.444, 3.66, 5.924], [4.423, 2.023, 8.35], [1.805, 4.212, 6.656], [0.62, 0.262, 8.732], [7.228, 9.952, 12.6], [3.784, 10.035, 8.054], [9.432, 7.019, 6.433], [6.34, 7.835, 6.9], [4.581, 9.796, 12.653], [9.803, 4.889, 10.013], [6.583, 7.233, 9.963], [1.923, 5.769, 12.501], [8.34, 2.939, 5.326], [7.462, 1.465, 7.667], [3.859, 6.68, 14.223], [3.832, 0.464, 10.414], [4.392, 3.351, 12.125], [8.887, 5.612, 11.133], [2.815, 5.406, 13.801], [3.541, 6.37, 7.078], [8.438, 3.956, 7.41], [8.001, 0.082, 10.198], [2.795, 9.296, 5.756], [7.487, 2.954, 11.489], [5.598, 9.187, 6.336], [9.85, 10.074, 12.166], [0.24, 7.899, 5.889], [0.843, 9.696, 11.636], [8.322, 2.817, 23.85], [1.502, -0.025, 18.238], [2.956, 6.452, 21.768], [9.522, 5.852, 19.964], [8.321, 9.818, 23.851], [4.483, 1.064, 24.348], [0.416, 2.998, 15.806], [1.818, 6.313, 25.443], [8.366, 1.066, 25.808], [10.85, 6.315, 24.049], [10.849, 2.814, 24.051], [5.56, 4.697, 20.317], [3.113, 4.563, 25.819], [1.818, 2.813, 25.443], [9.422, 10.315, 19.942], [8.814, 9.43, 17.194], [6.615, 1.703, 21.35], [8.365, 4.565, 25.806], [7.072, 2.812, 25.437], [4.292, 8.079, 22.157], [9.735, 4.564, 24.335], [0.254, 4.991, 16.273], [8.332, 6.807, 13.936], [10.687, 8.845, 20.915], [0.672, 1.063, 25.863], [4.337, 6.341, 20.291], [9.272, 4.403, 17.584], [5.926, 1.062, 25.869], [6.376, 7.723, 13.476], [7.185, 0.898, 18.571], [1.818, 9.812, 25.443], [0.671, 4.564, 25.865], [3.072, 6.316, 23.862], [3.987, 4.525, 22.178], [8.13, 2.968, 18.133], [9.376, 4.546, 22.262], [5.514, 1.346, 19.843], [10.848, 9.813, 24.052], [9.928, 1.563, 17.988], [3.907, 1.155, 22.187], [5.596, 9.813, 24.056], [7.072, 6.312, 25.436], [3.113, 1.066, 25.82], [5.925, 8.062, 25.868], [5.757, 7.928, 20.56], [9.736, 1.064, 24.336], [1.369, 0.076, 21.022], [3.07, 2.818, 23.86], [8.323, 6.317, 23.85], [8.259, 6.199, 21.623], [1.815, 8.152, 21.861], [3.113, 8.065, 25.817], [4.485, 8.063, 24.346], [9.57, 7.798, 22.096], [10.651, 1.667, 20.315], [5.925, 4.563, 25.868], [8.364, 8.065, 25.805], [3.032, 0.872, 15.491], [3.18, 9.753, 21.583], [8.152, 2.878, 21.851], [0.671, 8.062, 25.865], [5.596, 2.813, 24.056], [4.956, 9.991, 20.441], [7.072, 9.812, 25.438], [9.736, 8.063, 24.335], [0.461, 8.166, 19.102], [1.744, 2.674, 21.5], [6.929, 7.733, 21.983], [5.597, 6.312, 24.054], [4.483, 4.563, 24.347], [3.07, 9.819, 23.861], [1.58, 5.614, 20.679], [9.724, 1.504, 22.072], [6.826, 4.508, 21.798], [3.361, 8.956, 16.923], [1.886, 5.126, 15.044], [0.757, 8.314, 16.443], [5.868, 7.615, 16.168], [7.223, 8.847, 19.29], [2.923, 8.772, 19.58], [8.327, 2.177, 16.127], [6.313, 3.419, 18.904], [4.708, 5.234, 16.347], [8.854, 2.707, 19.97], [0.712, 3.46, 19.431], [10.977, 5.152, 19.431], [5.344, 6.322, 15.249], [6.739, 5.484, 14.592], [4.061, 0.037, 16.521], [9.938, 1.724, 16.285], [8.214, 10.018, 18.735], [10.466, 0.256, 15.409], [1.117, 5.738, 17.922], [9.963, 9.167, 15.892], [4.389, 0.977, 17.96], [1.861, 8.908, 18.268], [4.196, 2.887, 20.305], [9.397, 5.943, 15.266], [6.825, 6.223, 19.924], [3.3, 2.803, 21.89], [9.124, 8.523, 14.568], [5.514, 10.285, 15.722]]}, "run_times": ["melt and quench of 2 cells with the learned potential PET-MAD, 64 runs (174 atoms): 2,580 to 5,944 s each on 4 vCPUs (AMD EPYC, Intel Xeon).", "r²SCAN relaxation, 127 runs (174 atoms): 127 to 1,290 s each on 16 vCPUs (AMD EPYC, Intel Xeon).", "HSE06 single point, 4 runs (174 atoms): 1,443 to 2,003 s each on 16 vCPUs (Intel Xeon)."]}